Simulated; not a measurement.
{"series": "Exchange of hydroxide, oxide or water for H₄SiO₄, to give M(III) with 2 × silicate, at a net charge of 0", "what_changes": "the element M", "about": "These values are gathered from the members' own records, and the series may have further members that aren't given here. A pair of members is compared in the methods that have both. The methods disagree on it if two put it in opposite orders, each by more than any stated margin, and it's otherwise too close to tell if one is within that margin. Signs are counted likewise. A percentage is null where the mean size is within the margin. Agreement between methods doesn't show that they're right.", "quantities": [{"quantity": "log₁₀ K of exchange, with 12 outer waters", "methods_and_checks": ["Single points in def2-TZVPD and SMD water, with any CCSD(T) in a local approximation (DLPNO) and near its basis limit, on B3LYP-D4's structures and vibrations of the lowest forms that a learned potential proposed, at 25 °C. Any CCSD(T) has ωB97M-V's outer waters. All methods share their arrangements, which scatter by about 6 kJ/mol a solute, so small differences between members may be chance. We found too few measured constants of this sort to check it. As a rough guide, this is the check of our binding constants. Against 553 binding constants that were measured, or follow from measured constants, ωB97M-V's values with 12 outer waters were 2.5 powers of ten off on average (50% of their mean size), with a mean error of +1.8."], "members": [{"member": "B", "note": "[B(H₃SiO₄)(OH)₂] + H₄SiO₄ ⇌ [B(H₃SiO₄)₂(OH)] + H₂O.", "ωB97M-V": -2.1, "PBE0-D3(BJ)": -2.2, "r²SCAN-D4": -2.9, "CCSD(T)": -2.2}, {"member": "As", "note": "[As(H₃SiO₄)(OH)₂] + H₄SiO₄ ⇌ [As(H₃SiO₄)₂(OH)] + H₂O.", "ωB97M-V": -2.4, "PBE0-D3(BJ)": -2.7, "r²SCAN-D4": -3.6, "CCSD(T)": -2.4}, {"member": "Sb", "note": "[Sb(H₃SiO₄)(OH)₂] + H₄SiO₄ ⇌ [Sb(H₃SiO₄)₂(OH)(H₂O)].", "ωB97M-V": 1.0, "PBE0-D3(BJ)": -0.9, "r²SCAN-D4": -0.9, "CCSD(T)": -0.4}], "agreement": {"margin": 0.5, "all methods": {"on_each_member's_sign": {"agree": 2, "disagree": 1}, "on_each_pair's_order": {"agree": 2, "disagree": 0, "too_close_to_tell": 1}}, "PBE0-D3(BJ) against ωB97M-V": {"on_each_member's_sign": {"agree": 2, "disagree": 1}, "on_each_pair's_order": {"agree": 2, "disagree": 0, "too_close_to_tell": 1}, "mean_difference": -0.767, "mean_absolute_difference_as_percent_of_the_mean_size": 41.8, "mean_absolute_difference_in_changes_between_members_as_percent_of_their_mean_size": 52.9}, "r²SCAN-D4 against ωB97M-V": {"on_each_member's_sign": {"agree": 2, "disagree": 1}, "on_each_pair's_order": {"agree": 2, "disagree": 0, "too_close_to_tell": 1}, "mean_difference": -1.3, "mean_absolute_difference_as_percent_of_the_mean_size": 70.9, "mean_absolute_difference_in_changes_between_members_as_percent_of_their_mean_size": 32.4}, "CCSD(T) against ωB97M-V": {"on_each_member's_sign": {"agree": 2, "disagree": 0, "too_close_to_tell": 1}, "on_each_pair's_order": {"agree": 2, "disagree": 0, "too_close_to_tell": 1}, "mean_difference": -0.5, "mean_absolute_difference_as_percent_of_the_mean_size": 27.3, "mean_absolute_difference_in_changes_between_members_as_percent_of_their_mean_size": 41.2}}}, {"quantity": "log₁₀ K of exchange, with no outer waters", "methods_and_checks": ["Single points in def2-TZVPD and SMD water, with any CCSD(T) in a local approximation (DLPNO) and near its basis limit, on B3LYP-D4's structures and vibrations of the lowest forms that a learned potential proposed, at 25 °C. Each species' form was chosen by ωB97M-V, allowing for outer waters, and so needn't be its lowest without them, or in another method. We found too few measured constants of this sort to check it. As a rough guide, this is the check of our binding constants. Against 553 binding constants that were measured, or follow from measured constants, ωB97M-V's values with no outer waters were 9.3 powers of ten off on average (185% of their mean size), with a mean error of +9.3."], "members": [{"member": "B", "note": "[B(H₃SiO₄)(OH)₂] + H₄SiO₄ ⇌ [B(H₃SiO₄)₂(OH)] + H₂O.", "ωB97M-V": -2.5, "PBE0-D3(BJ)": -2.0, "r²SCAN-D4": -2.1, "LC-ωPBE-D3(BJ)": -2.3, "CCSD(T)": -2.5}, {"member": "As", "note": "[As(H₃SiO₄)(OH)₂] + H₄SiO₄ ⇌ [As(H₃SiO₄)₂(OH)] + H₂O.", "ωB97M-V": -1.1, "PBE0-D3(BJ)": -0.7, "r²SCAN-D4": -1.1, "LC-ωPBE-D3(BJ)": -0.6, "CCSD(T)": -1.1}, {"member": "Sb", "note": "[Sb(H₃SiO₄)(OH)₂] + H₄SiO₄ ⇌ [Sb(H₃SiO₄)₂(OH)(H₂O)].", "ωB97M-V": -0.6, "PBE0-D3(BJ)": -0.4, "r²SCAN-D4": -0.3, "LC-ωPBE-D3(BJ)": -0.3, "CCSD(T)": -2.0}], "agreement": {"margin": 0.5, "all methods": {"on_each_member's_sign": {"agree": 2, "disagree": 0, "too_close_to_tell": 1}, "on_each_pair's_order": {"agree": 1, "disagree": 1, "too_close_to_tell": 1}}, "PBE0-D3(BJ) against ωB97M-V": {"on_each_member's_sign": {"agree": 2, "disagree": 0, "too_close_to_tell": 1}, "on_each_pair's_order": {"agree": 2, "disagree": 0, "too_close_to_tell": 1}, "mean_difference": 0.367, "mean_absolute_difference_as_percent_of_the_mean_size": 26.2, "mean_absolute_difference_in_changes_between_members_as_percent_of_their_mean_size": 15.8}, "r²SCAN-D4 against ωB97M-V": {"on_each_member's_sign": {"agree": 2, "disagree": 0, "too_close_to_tell": 1}, "on_each_pair's_order": {"agree": 2, "disagree": 0, "too_close_to_tell": 1}, "mean_difference": 0.233, "mean_absolute_difference_as_percent_of_the_mean_size": 16.7, "mean_absolute_difference_in_changes_between_members_as_percent_of_their_mean_size": 21.1}, "LC-ωPBE-D3(BJ) against ωB97M-V": {"on_each_member's_sign": {"agree": 2, "disagree": 0, "too_close_to_tell": 1}, "on_each_pair's_order": {"agree": 2, "disagree": 0, "too_close_to_tell": 1}, "mean_difference": 0.333, "mean_absolute_difference_as_percent_of_the_mean_size": 23.8, "mean_absolute_difference_in_changes_between_members_as_percent_of_their_mean_size": 15.8}, "CCSD(T) against ωB97M-V": {"on_each_member's_sign": {"agree": 3, "disagree": 0}, "on_each_pair's_order": {"agree": 1, "disagree": 0, "too_close_to_tell": 2}, "mean_difference": -0.467, "mean_absolute_difference_as_percent_of_the_mean_size": 33.3, "mean_absolute_difference_in_changes_between_members_as_percent_of_their_mean_size": 73.7}}}, {"quantity": "the product's shortest bond from the centre to that ligand, in Å", "methods_and_checks": ["B3LYP-D4 in C-PCM water, with no outer waters. Each species' form was chosen by ωB97M-V, allowing for outer waters, and so needn't be its lowest without them, or in another method."], "members": [{"member": "B", "note": "In [B(H₃SiO₄)₂(OH)].", "B3LYP-D4": 1.371}, {"member": "As", "note": "In [As(H₃SiO₄)₂(OH)].", "B3LYP-D4": 1.8}, {"member": "Sb", "note": "In [Sb(H₃SiO₄)₂(OH)(H₂O)].", "B3LYP-D4": 2.02}]}]}